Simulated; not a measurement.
{"formula": "Mg4PtZn3", "space_group": "P4/mmm", "property": "electric field gradients and quadrupole couplings", "method": {"name": "r²SCAN", "program": "dft", "known_error": "These runs use's own PAW data, which differ from the ground state's."}, "notes": ["The gradients are for atoms at rest. Vzz is the tensor's principal value of largest size. A coupling is the size of eQVzz/h, for the isotope's tabulated quadrupole moment Q (Stone, IAEA, INDC(NDS)-0833, 2021). A site's number counts its element's sites in the structure's order.", "Spin–orbit coupling is left out, which can move the gradients at and beside Pt. In our tests it moved some heavy elements' by next to nothing, and Bi's in Bi₂Se₃ by over half.", "We haven't compared a gradient at Pt with measurement, so the known error doesn't cover it."], "caution": "Some of these results are doubtful; see the notes after them.", "structure": {"cell": {"a": 3.233, "c": 12.891}, "sites": [["Mg", "2g", 0, 0, 0.1142], ["Mg", "2g", 0, 0, 0.3705], ["Pt", "1c", 0.5, 0.5, 0], ["Zn", "1d", 0.5, 0.5, 0.5], ["Zn", "2h", 0.5, 0.5, 0.2404]], "relaxed_in": "r²SCAN", "starting_structure": "a guess, made by putting other elements into a known structure and scaling its cell"}, "values": {"sites": {"Mg1": {"Vzz_1e21_V_per_m2": 0.3, "asymmetry": 0.0, "isotope": "25Mg", "quadrupole_coupling_size_MHz": 1.44, "highest_NQR_line_MHz": 0.433}, "Mg2": {"Vzz_1e21_V_per_m2": -0.11, "asymmetry": 0.0, "isotope": "25Mg", "quadrupole_coupling_size_MHz": 0.515, "highest_NQR_line_MHz": 0.154}, "Pt": {"Vzz_1e21_V_per_m2": 1.4, "asymmetry": 0.0, "Vzz_axis": "along c"}, "Zn1": {"Vzz_1e21_V_per_m2": null}, "Zn2": {"Vzz_1e21_V_per_m2": -0.47, "asymmetry": 0.0, "isotope": "67Zn", "quadrupole_coupling_size_MHz": 1.4, "highest_NQR_line_MHz": 0.419}}}, "ground_state": {"method": "r²SCAN", "program": "dft", "energy_above_hull_meV_per_atom": 100, "magnetic_order": "none"}, "notes_on_the_results": {"notes": ["In 10²¹ V/m², Vzz comes out as −0.26 (asymmetry 0.00) at Zn1. That isn't given as a value, since it changes much with the k-points.", "At Pt, a coarser mesh of k-points changes the gradient by 21%.", "By Löwdin's projections in the DFT code, Pt's d orbitals hold 9.48 electrons, and dxy + dx²−y² − (dxz + dyz)/2 − dz² is −0.01, with z along the axis of Vzz. These counts move charge from anions to cations, so they compare only between sites with like neighbours, and to about 0.03 electron. A positive imbalance makes Vzz more positive, but uneven p orbitals, which aren't counted, often outweigh it.", "The gradient at Pt is what is left of large parts that cancel.", "At Mg1, Mg2 and Zn2, a coarser mesh of k-points may change the gradient by up to a quarter, or by 0.04 × 10²¹ V/m² where it is small."]}, "run_times": {"this_property": ["r²SCAN single point with electric field gradients (8 atoms, 2,888 k-points): 52 s on 4 vCPUs (Intel Xeon).", "r²SCAN single point with electric field gradients on a coarser k-mesh as a check (8 atoms, 1,350 k-points): 8 s on 4 vCPUs (AMD EPYC).", "r²SCAN single point (8 atoms, 676 k-points): 20 s on 4 vCPUs (AMD EPYC).", "Together these used 5.3 vCPU-minutes."]}}